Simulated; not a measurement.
{"material": "amorphous SiO₂/largely crystalline HfO₂ with an oxide layer of 50% Be and 50% Mg", "family": "dipole layers between amorphous silica and largely crystalline hafnia", "design": {"dopant": "Mg", "codopant": "Be", "share": 50}, "added_cations_1e14_per_cm2": {"Be": 3.63, "Mg": 3.63}, "method": "Learned potentials made this structure. NEP89 quenched the two films, and PET-MAD relaxed them, and then, with every mass set to 25 u, melted the middle of the stack at 5000 K, held it at 3200 K for 4.5 ps, cooled it to 1400 K in 9 ps and then to 100 K, and relaxed it. r²SCAN at 500 eV (PAW, Γ point, dipole correction) then relaxed it for up to 12 steps, towards 0.12 eV/Å. Atoms tagged 0 stayed where the potentials put them, and those tagged 2 moved as one body. The undoped stacks' and crystalline oxides' values were calculated beforehand in the DFT code, with the same PAW files. A threshold shift is the vacuum step of a blank, which is the same stack with a layer of HfO₂, less this stack's.", "check_against_measurements": "This method missed its check: for six elements, differences between mean shifts were 0.32 V off, where 0.25 was allowed and predicting no change gives 0.44. That supports a large change's direction, and not its size. The other quantities are unchecked. No measured shift was compared for Be.", "limits": "There is no silicon channel, gate metal or fixed charge, and the layer was put at the interface by hand. The potentials have no explicit long-range electrostatics. PET-MAD's energies favour large dipoles more than r²SCAN's do, so it probably exaggerates differences between layers. The slab's free faces can set its gap. The melt's height is fixed by an assumed volume for each oxide, which the added thickness mostly repeats.", "note": "This is one small glass. Its step scatters from glass to glass by 0.6 to 1.2 V, depending on the layer, so only the mean of many is a prediction. A state's shares are as the DFT code divides it among the atoms, and another division would give other shares.", "zero_of_the_shifts": "The blank only adds HfO₂ to HfO₂, which should shift nothing, yet its vacuum step lies 0.26 ± 0.05 V from that of the stack with no layer, for an unknown cause. So the zero of these shifts is unsure by about that much, and those from the blank were mostly more negative than the measured ones. This layer's mean shift is negative from the blank and positive from the stack with no layer, so the calculation doesn't show which way it moves a threshold.", "threshold_shift_of_all_cells_V": {"mean": -0.134, "standard_error": 0.073, "cells": 125, "mean_from_the_stack_with_no_layer": 0.137}, "r2SCAN": {"vacuum_step_hafnia_less_silica_eV": -1.053, "slab_gap_eV": 4.278, "highest_filled_state_shares": {"Si": 0.0, "O": 0.95, "Hf": 0.05, "Mg": 0.0, "Be": 0.0}, "lowest_empty_state_shares": {"Si": 0.01, "O": 0.46, "Hf": 0.46, "Mg": 0.05, "Be": 0.01}, "threshold_shift_V": -0.491, "largest_force_left_eV_per_angstrom": 0.082, "dopants": {"Be": {"effective_coordination_number": 2.93, "oxygen_bond_angstrom": 1.549, "share_of_its_oxygens_on_Si": 0.58, "share_of_its_oxygens_on_Hf": 0.5}, "Mg": {"effective_coordination_number": 4.06, "oxygen_bond_angstrom": 2.005, "share_of_its_oxygens_on_Si": 0.25, "share_of_its_oxygens_on_Hf": 0.75}}, "Si_O_Si_bridges": 44, "oxygens_on_one_Si": 8, "O_O_bonds": 0}, "structure_from_the_learned_potentials": {"cell_angstrom": [10.5, 10.5, 28.0], "elements": "Si O Si Si Si O O O O Si O O Si O O O O O Si O O Si O O Si Si O Si O Si O O O O Si O O Si O Si O O O Si Si O Si Si Si O Si O O O Si O O O O O O O O Si O O O O O Si O O Hf O Hf O O O O O O Hf O O O Hf Hf O Hf O O Hf Hf Hf O O Hf O Hf O O Hf Hf Hf O Hf O O O Hf O O Hf Hf Hf O O O O O O Hf O O Hf O O O O O O O O O O Hf O O Hf Hf O O O O Mg Be Be Mg O Mg O Be O O Mg Be O O O O", "tags": "0000100111000100000111001101100111011011100001101100001110011011110010002212121222122121222221112111211221222211221221211221112222211111121111111111111111111111", "positions_angstrom": [[8.664, 9.329, 6.371], [10.185, 8.838, 6.31], [7.684, 6.596, 6.224], [7.259, 2.282, 8.65], [8.02, 9.017, 11.636], [2.057, 10.131, 6.292], [5.978, 1.662, 7.856], [2.467, 5.18, 10.695], [5.42, 8.896, 15.272], [2.812, 2.389, 9.21], [9.453, 3.037, 5.377], [3.985, 9.291, 7.767], [4.941, 5.082, 6.397], [10.376, 0.228, 9.537], [10.035, 4.465, 7.626], [1.264, 8.725, 8.356], [8.048, 9.364, 7.891], [1.68, 3.224, 8.423], [7.469, 8.053, 8.691], [4.128, 0.55, 12.079], [3.7, 7.376, 9.954], [5.075, 9.766, 11.784], [6.226, 5.941, 5.881], [8.746, 0.332, 5.761], [5.29, 4.337, 9.291], [3.755, 6.098, 10.961], [8.416, 2.32, 7.535], [9.288, 0.975, 10.542], [4.21, 3.167, 9.36], [5.539, 1.998, 6.31], [4.389, 0.881, 6.04], [0.687, 6.424, 12.34], [0.278, 8.395, 10.807], [7.862, 1.327, 9.812], [3.386, 0.126, 7.082], [2.383, 2.046, 10.724], [0.18, 4.941, 10.005], [2.026, 5.938, 6.245], [9.002, 10.289, 11.633], [4.904, 7.89, 14.123], [6.784, 3.72, 9.25], [6.88, 1.986, 5.388], [7.811, 8.13, 5.623], [4.512, 8.522, 9.068], [0.859, 4.606, 8.54], [9.828, 2.23, 11.307], [2.552, 0.686, 11.594], [1.22, 8.806, 6.734], [0.993, 5.082, 11.399], [5.133, 5.248, 10.661], [9.922, 4.499, 5.997], [8.8, 5.603, 5.602], [1.813, 5.718, 7.846], [5.887, 7.891, 8.55], [10.46, 7.886, 12.31], [0.817, 3.994, 12.554], [9.033, 5.341, 18.234], [4.932, 5.23, 8.001], [3.539, 5.602, 5.779], [2.253, 9.968, 10.527], [1.503, 0.68, 12.785], [0.9, 5.006, 5.481], [4.983, 9.585, 10.194], [0.904, 9.475, 9.762], [7.822, 8.244, 10.231], [8.819, 7.852, 12.481], [4.967, 3.49, 6.086], [1.839, 7.519, 5.992], [7.023, 1.767, 14.676], [8.409, 1.913, 5.964], [7.998, 6.759, 7.839], [3.024, 1.074, 8.325], [6.275, 5.299, 21.097], [7.387, 3.549, 20.806], [7.053, 8.994, 16.774], [10.108, 0.046, 20.609], [0.937, 5.336, 18.926], [7.718, 1.8, 22.62], [10.06, 0.223, 14.65], [4.909, 1.796, 22.572], [10.107, 3.542, 20.605], [3.611, 0.046, 22.196], [9.766, 2.844, 14.071], [2.139, 0.045, 20.804], [7.388, 0.051, 20.807], [3.687, 9.838, 16.247], [1.023, 1.796, 21.086], [6.055, 5.224, 18.935], [1.025, 8.796, 21.088], [2.467, 8.797, 22.618], [2.466, 1.799, 22.612], [8.863, 3.546, 22.194], [1.025, 5.295, 21.087], [7.567, 5.022, 16.94], [8.526, 10.423, 16.547], [6.014, 1.872, 19.039], [6.276, 8.8, 21.095], [6.031, 6.685, 14.007], [9.923, 8.986, 15.777], [8.936, 3.089, 16.941], [4.859, 0.049, 20.612], [2.979, 4.055, 16.108], [10.224, 7.059, 18.429], [8.862, 0.048, 22.195], [7.72, 5.297, 22.623], [5.061, 3.47, 18.507], [10.161, 1.797, 22.565], [4.909, 5.298, 22.571], [2.137, 7.046, 20.805], [6.273, 1.799, 21.096], [3.653, 8.021, 17.387], [6.47, 6.854, 16.947], [3.612, 7.045, 22.197], [3.609, 3.546, 22.196], [1.444, 0.01, 18.348], [10.106, 7.045, 20.605], [4.909, 8.796, 22.568], [8.147, 8.191, 15.13], [2.466, 5.296, 22.617], [3.801, 0.837, 15.015], [2.046, 5.442, 14.817], [8.865, 7.047, 22.196], [7.719, 8.803, 22.622], [0.815, 1.875, 18.852], [10.44, 3.675, 18.24], [0.506, 7.326, 16.555], [4.858, 7.047, 20.612], [10.161, 5.294, 22.562], [4.858, 3.546, 20.613], [2.138, 3.548, 20.8], [10.161, 8.792, 22.564], [6.649, 9.669, 12.196], [0.913, 8.714, 19.004], [6.052, 8.766, 18.761], [3.353, 0.09, 18.122], [5.026, 6.996, 18.364], [6.206, 3.549, 16.825], [7.387, 7.05, 20.812], [8.828, 1.708, 15.403], [5.322, 1.959, 15.605], [1.446, 9.918, 16.464], [8.831, 8.247, 17.66], [3.818, 2.593, 17.193], [8.187, 5.491, 15.154], [5.145, 5.003, 13.496], [7.538, 6.815, 14.688], [10.319, 2.783, 12.608], [2.4, 6.911, 16.378], [4.432, 3.675, 14.685], [0.284, 4.425, 14.592], [3.711, 5.364, 17.38], [0.565, 10.327, 13.573], [3.717, 6.078, 12.613], [5.646, 0.196, 16.828], [5.211, 0.136, 18.728], [2.724, 6.391, 13.817], [1.029, 3.739, 16.511], [4.51, 8.552, 12.694], [3.398, 7.516, 14.697], [0.501, 8.707, 13.608]]}, "structure_after_r2SCAN": {"cell_angstrom": [10.5, 10.5, 28.0], "elements": "Si O Si Si Si O O O O Si O O Si O O O O O Si O O Si O O Si Si O Si O Si O O O O Si O O Si O Si O O O Si Si O Si Si Si O Si O O O Si O O O O O O O O Si O O O O O Si O O Hf O Hf O O O O O O Hf O O O Hf Hf O Hf O O Hf Hf Hf O O Hf O Hf O O Hf Hf Hf O Hf O O O Hf O O Hf Hf Hf O O O O O O Hf O O Hf O O O O O O O O O O Hf O O Hf Hf O O O O Mg Be Be Mg O Mg O Be O O Mg Be O O O O", "tags": "0000100111000100000111001101100111011011100001101100001110011011110010002212121222122121222221112111211221222211221221211221112222211111121111111111111111111111", "positions_angstrom": [[8.664, 9.329, 6.371], [10.185, 8.838, 6.31], [7.684, 6.596, 6.224], [7.259, 2.282, 8.65], [8.035, 9.041, 11.613], [2.057, 10.131, 6.292], [5.978, 1.662, 7.856], [2.477, 5.178, 10.628], [5.435, 8.944, 15.085], [2.82, 2.396, 9.202], [9.453, 3.037, 5.377], [3.985, 9.291, 7.767], [4.941, 5.082, 6.397], [10.39, 0.252, 9.487], [10.035, 4.465, 7.626], [1.264, 8.725, 8.356], [8.048, 9.364, 7.891], [1.68, 3.224, 8.423], [7.469, 8.053, 8.691], [4.161, 0.582, 12.02], [3.684, 7.389, 9.92], [5.108, 9.803, 11.721], [6.226, 5.941, 5.881], [8.746, 0.332, 5.761], [5.296, 4.336, 9.284], [3.747, 6.112, 10.913], [8.416, 2.32, 7.535], [9.307, 0.99, 10.503], [4.226, 3.159, 9.349], [5.539, 1.998, 6.31], [4.389, 0.881, 6.04], [0.714, 6.456, 12.271], [0.253, 8.401, 10.732], [7.859, 1.33, 9.808], [3.386, 0.126, 7.082], [2.394, 2.061, 10.71], [0.172, 4.963, 9.984], [2.026, 5.938, 6.245], [9.035, 10.298, 11.587], [4.915, 7.901, 13.983], [6.791, 3.723, 9.245], [6.88, 1.986, 5.388], [7.811, 8.13, 5.623], [4.512, 8.522, 9.068], [0.859, 4.606, 8.54], [9.871, 2.248, 11.241], [2.575, 0.706, 11.576], [1.22, 8.806, 6.734], [1.012, 5.104, 11.356], [5.135, 5.256, 10.645], [9.922, 4.499, 5.997], [8.8, 5.603, 5.602], [1.813, 5.718, 7.846], [5.887, 7.891, 8.55], [10.471, 7.907, 12.242], [0.854, 4.015, 12.499], [9.048, 5.412, 18.044], [4.932, 5.23, 8.001], [3.539, 5.602, 5.779], [2.248, 9.977, 10.524], [1.532, 0.723, 12.764], [0.9, 5.006, 5.481], [5.008, 9.626, 10.135], [0.906, 9.499, 9.74], [7.809, 8.244, 10.228], [8.837, 7.863, 12.434], [4.967, 3.49, 6.086], [1.839, 7.519, 5.992], [7.013, 1.807, 14.475], [8.409, 1.913, 5.964], [7.998, 6.759, 7.839], [3.024, 1.074, 8.325], [6.317, 5.372, 20.854], [7.429, 3.622, 20.563], [7.037, 9.08, 16.586], [10.15, 0.12, 20.366], [0.975, 5.405, 18.688], [7.76, 1.873, 22.377], [10.018, 0.267, 14.512], [4.951, 1.87, 22.329], [10.149, 3.615, 20.362], [3.653, 0.119, 21.952], [9.746, 2.907, 13.963], [2.181, 0.119, 20.56], [7.431, 0.124, 20.564], [3.666, 9.873, 16.028], [1.066, 1.869, 20.843], [6.109, 5.279, 18.695], [1.067, 8.869, 20.845], [2.509, 8.87, 22.375], [2.508, 1.872, 22.369], [8.905, 3.619, 21.95], [1.067, 5.368, 20.844], [7.589, 5.062, 16.759], [8.497, 10.491, 16.405], [6.044, 1.946, 18.794], [6.318, 8.874, 20.852], [6.04, 6.698, 13.867], [9.895, 9.031, 15.64], [8.917, 3.153, 16.786], [4.901, 0.122, 20.37], [2.963, 4.104, 15.907], [10.227, 7.12, 18.223], [8.904, 0.122, 21.952], [7.762, 5.37, 22.38], [5.08, 3.537, 18.262], [10.203, 1.87, 22.322], [4.952, 5.371, 22.328], [2.179, 7.119, 20.562], [6.315, 1.873, 20.853], [3.676, 8.076, 17.207], [6.498, 6.913, 16.726], [3.654, 7.118, 21.954], [3.651, 3.619, 21.953], [1.457, 0.077, 18.142], [10.148, 7.118, 20.362], [4.951, 8.869, 22.325], [8.136, 8.26, 14.96], [2.508, 5.369, 22.374], [3.788, 0.866, 14.8], [2.023, 5.531, 14.698], [8.907, 7.12, 21.953], [7.761, 8.876, 22.379], [0.848, 1.95, 18.633], [10.44, 3.737, 18.061], [0.495, 7.365, 16.353], [4.9, 7.12, 20.369], [10.203, 5.368, 22.319], [4.9, 3.62, 20.37], [2.18, 3.621, 20.557], [10.203, 8.865, 22.321], [6.673, 9.722, 12.16], [0.956, 8.764, 18.769], [6.075, 8.837, 18.54], [3.354, 0.148, 17.898], [5.061, 7.049, 18.141], [6.218, 3.602, 16.583], [7.429, 7.123, 20.569], [8.792, 1.758, 15.255], [5.297, 2.001, 15.386], [1.437, 9.969, 16.265], [8.846, 8.325, 17.478], [3.832, 2.642, 16.974], [8.262, 5.562, 14.992], [5.196, 5.002, 13.284], [7.548, 6.868, 14.558], [10.35, 2.819, 12.541], [2.398, 6.948, 16.262], [4.403, 3.721, 14.478], [0.216, 4.522, 14.508], [3.74, 5.404, 17.178], [0.581, 10.36, 13.51], [3.702, 6.12, 12.546], [5.628, 0.266, 16.606], [5.206, 0.218, 18.491], [2.711, 6.471, 13.719], [1.021, 3.777, 16.328], [4.532, 8.543, 12.543], [3.39, 7.61, 14.567], [0.536, 8.749, 13.505]]}, "run_times": ["melt and quench of 2 cells with the learned potential PET-MAD, 64 runs (160 atoms): 2,148 to 7,943 s each on 4 vCPUs (AMD EPYC, Intel Xeon).", "r²SCAN relaxation, 126 runs (160 atoms): 101 to 791 s each on 16 vCPUs (AMD EPYC, Intel Xeon).", "HSE06 single point, 4 runs (160 atoms): 426 to 880 s each on 16 vCPUs (AMD EPYC, Intel Xeon)."]}